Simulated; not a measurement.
{"formula": "C12H16CoN2O8", "space_group": "Imm2", "property": "shifts of the vibrations at Γ with pressure", "method": {"name": "harmonic modes at Γ, from force constants by displacements in r²SCAN+rVV10, in cells with 2% less and more volume, with the shape and atoms relaxed, in the same magnetic order", "program": "The DFT code, with our own scripts for the modes and their slopes", "known_error": "We haven't tested a magnet's slopes against measurement, but in 14 insulators without moments, half of 62 measured slopes, all under 10 cm⁻¹ per GPa, were met within 0.4."}, "notes": ["A Grüneisen parameter is −d ln ν/d ln V, and a slope is that times the frequency over the bulk modulus, both at zero pressure and 0 K.", "Under 50 cm⁻¹ neither a Grüneisen parameter nor a slope counts as a value, since a small error in the forces can change them much.", "In our tests, two codes' Grüneisen parameters differed by up to 0.15 for lines above 170 cm⁻¹, and mostly by up to 0.4 for those from 90 to 150, and none under 90 was compared. For a line near 90 cm⁻¹ that pressure softens fast, they were −5.9 and −4.4.", "Polar modes are taken at their transverse frequencies.", "The magnetic order lowers the symmetry, and so splits some lines. Their means are given.", "Wavevectors q are in the reciprocal axes of the conventional cell. After ≡ comes the shortest equivalent one.", "The remaining notes are on the crystal's structure and ground state.", "Without a U, the gap in r²SCAN+rVV10 of a compound with moments on an open d shell can be several times too narrow.", "r²SCAN+rVV10 can choose the wrong magnetic order, or give one to a crystal that really has none."], "caution": "Some of these results are doubtful; see the notes after them.", "structure": {"cell": {"a": 9.365, "b": 10.174, "c": 7.109}, "sites": [["N", "2a", 0, 0, -0.012], ["N", "2a", 0, 0, 0.381], ["H", "4c", 0.2205, 0, 0.0072], ["H", "4c", 0.2215, 0, 0.3593], ["H", "4d", 0, 0.2572, 0.3971], ["H", "4d", 0, 0.3777, 0.695], ["H", "8e", 0.1454, 0.2106, 0.7952], ["H", "8e", 0.2378, 0.1594, 0.6172], ["Co", "2a", 0, 0, 0.6846], ["C", "4c", 0.1217, 0, 0.0866], ["C", "4c", 0.1219, 0, 0.2818], ["C", "4d", 0, 0.3509, 0.0479], ["C", "4d", 0, 0.3637, 0.3955], ["C", "4d", 0, 0.4313, 0.2251], ["C", "4d", 0, 0.4318, 0.5644], ["O", "8e", 0.1192, 0.3181, 0.9801], ["O", "8e", 0.1518, 0.1443, 0.6949]], "relaxed_in": "r²SCAN+rVV10", "starting_structure": "a measured one from the Crystallography Open Database"}, "values": {"highest_mode_slope_cm-1_per_GPa": -9.7, "highest_mode_gruneisen_parameter": -0.09, "least_gruneisen_parameter_of_modes_from_50_cm-1": null, "modes": [{"frequency_cm-1": 41, "symmetry": "A2", "allowed_in": "Raman", "gruneisen_parameter": null, "slope_cm-1_per_GPa": null, "kinetic_energy_and_motion": "C 46%, O 43%; bends C₈H₄O₄ groups"}, {"frequency_cm-1": 69, "symmetry": "A2", "allowed_in": "Raman", "gruneisen_parameter": 1.0, "slope_cm-1_per_GPa": 2.2, "kinetic_energy_and_motion": "O 84%; shifts H₂O groups"}, {"frequency_cm-1": 82, "symmetry": "B2", "allowed_in": "Raman and infrared", "gruneisen_parameter": null, "slope_cm-1_per_GPa": null, "kinetic_energy_and_motion": "O 53%, C 41%; turns C₈H₄O₄ groups"}, {"frequency_cm-1": 85, "symmetry": "B1", "allowed_in": "Raman and infrared", "gruneisen_parameter": 0.0, "slope_cm-1_per_GPa": -0.1, "kinetic_energy_and_motion": "O 51%, C 33%"}, {"frequency_cm-1": 98, "symmetry": "A2", "allowed_in": "Raman", "gruneisen_parameter": 0.7, "slope_cm-1_per_GPa": 2.3, "kinetic_energy_and_motion": "O 58%, C 33%"}, {"frequency_cm-1": 100, "symmetry": "A1", "allowed_in": "Raman and infrared", "gruneisen_parameter": 2.1, "slope_cm-1_per_GPa": 6.7, "kinetic_energy_and_motion": "C 42%, O 30%, Co 17%"}, {"frequency_cm-1": 106, "symmetry": "B2", "allowed_in": "Raman and infrared", "gruneisen_parameter": null, "slope_cm-1_per_GPa": null, "kinetic_energy_and_motion": "C 36%, Co 28%, N 16%"}, {"frequency_cm-1": 106, "symmetry": "B1", "allowed_in": "Raman and infrared", "gruneisen_parameter": 1.1, "slope_cm-1_per_GPa": 3.7, "kinetic_energy_and_motion": "C 52%, O 36%"}, {"frequency_cm-1": 122, "symmetry": "A2", "allowed_in": "Raman", "gruneisen_parameter": 1.8, "slope_cm-1_per_GPa": 7.0, "kinetic_energy_and_motion": "C 46%, O 44%"}, {"frequency_cm-1": 124, "symmetry": "B1", "allowed_in": "Raman and infrared", "gruneisen_parameter": 1.0, "slope_cm-1_per_GPa": 4.0, "kinetic_energy_and_motion": "O 61%, C 24%"}, {"frequency_cm-1": 129, "symmetry": "B2", "allowed_in": "Raman and infrared", "gruneisen_parameter": null, "slope_cm-1_per_GPa": null, "kinetic_energy_and_motion": "O 72%; shifts H₂O groups"}, {"frequency_cm-1": 140, "symmetry": "B1", "allowed_in": "Raman and infrared", "gruneisen_parameter": 1.5, "slope_cm-1_per_GPa": 6.6, "kinetic_energy_and_motion": "O 75%, C 17%"}, {"frequency_cm-1": 140, "symmetry": "B2", "allowed_in": "Raman and infrared", "gruneisen_parameter": null, "slope_cm-1_per_GPa": null, "kinetic_energy_and_motion": "C 52%, N 18%, Co 17%; shifts C₄H₄N₂ groups"}, {"frequency_cm-1": 153, "symmetry": "A2", "allowed_in": "Raman", "gruneisen_parameter": 0.9, "slope_cm-1_per_GPa": 4.2, "kinetic_energy_and_motion": "O 71%, C 19%"}, {"frequency_cm-1": 158, "symmetry": "A1", "allowed_in": "Raman and infrared", "gruneisen_parameter": null, "slope_cm-1_per_GPa": null, "kinetic_energy_and_motion": "O 75%, C 22%; bends C₈H₄O₄ groups"}, {"frequency_cm-1": 167, "symmetry": "B2", "allowed_in": "Raman and infrared", "gruneisen_parameter": null, "slope_cm-1_per_GPa": null, "kinetic_energy_and_motion": "N 39%, C 32%, O 16%; turns C₄H₄N₂ groups"}, {"frequency_cm-1": 183, "symmetry": "B1", "allowed_in": "Raman and infrared", "gruneisen_parameter": 0.71, "slope_cm-1_per_GPa": 4.1, "kinetic_energy_and_motion": "C 36%, Co 23%, N 17%"}, {"frequency_cm-1": 184, "symmetry": "A1", "allowed_in": "Raman and infrared", "gruneisen_parameter": 1.1, "slope_cm-1_per_GPa": 6.3, "kinetic_energy_and_motion": "O 84%; shifts H₂O groups"}, {"frequency_cm-1": 213, "symmetry": "B1", "allowed_in": "Raman and infrared", "gruneisen_parameter": null, "slope_cm-1_per_GPa": null, "kinetic_energy_and_motion": "C 37%, Co 21%, N 20%"}, {"frequency_cm-1": 218, "symmetry": "A1", "allowed_in": "Raman and infrared", "gruneisen_parameter": 0.49, "slope_cm-1_per_GPa": 3.4, "kinetic_energy_and_motion": "Co 57%, C 27%; stretches Co–N"}, {"frequency_cm-1": 230, "symmetry": "B1", "allowed_in": "Raman and infrared", "gruneisen_parameter": null, "slope_cm-1_per_GPa": null, "kinetic_energy_and_motion": "O 57%, C 27%; bends C₈H₄O₄ groups"}, {"frequency_cm-1": 238, "symmetry": "A2", "allowed_in": "Raman", "gruneisen_parameter": 1.88, "slope_cm-1_per_GPa": 14.1, "kinetic_energy_and_motion": "O 68%, C 22%"}, {"frequency_cm-1": 244, "symmetry": "B1", "allowed_in": "Raman and infrared", "gruneisen_parameter": null, "slope_cm-1_per_GPa": null, "kinetic_energy_and_motion": "O 77%; shifts H₂O groups"}, {"frequency_cm-1": 253, "symmetry": "B2", "allowed_in": "Raman and infrared", "gruneisen_parameter": null, "slope_cm-1_per_GPa": null, "kinetic_energy_and_motion": "O 63%, C 24%; shifts H₂O groups"}, {"frequency_cm-1": 258, "symmetry": "A1", "allowed_in": "Raman and infrared", "gruneisen_parameter": 1.61, "slope_cm-1_per_GPa": 13.0, "kinetic_energy_and_motion": "O 75%; shifts H₂O groups"}, {"frequency_cm-1": 259, "symmetry": "B2", "allowed_in": "Raman and infrared", "gruneisen_parameter": null, "slope_cm-1_per_GPa": null, "kinetic_energy_and_motion": "O 54%, C 32%; bends C₈H₄O₄ groups"}, {"frequency_cm-1": 328, "symmetry": "B2", "allowed_in": "Raman and infrared", "gruneisen_parameter": null, "slope_cm-1_per_GPa": null, "kinetic_energy_and_motion": "O 54%, C 29%"}, {"frequency_cm-1": 336, "symmetry": "A2", "allowed_in": "Raman", "gruneisen_parameter": 1.05, "slope_cm-1_per_GPa": 11.1, "kinetic_energy_and_motion": "O 69%, C 18%; bends C₈H₄O₄ groups"}, {"frequency_cm-1": 366, "symmetry": "A2", "allowed_in": "Raman", "gruneisen_parameter": 0.83, "slope_cm-1_per_GPa": 9.6, "kinetic_energy_and_motion": "O 52%, C 28%, H 20%"}, {"frequency_cm-1": 367, "symmetry": "B1", "allowed_in": "Raman and infrared", "gruneisen_parameter": null, "slope_cm-1_per_GPa": null, "kinetic_energy_and_motion": "C 53%, O 22%, H 21%; bends C₈H₄O₄ groups"}, {"frequency_cm-1": 373, "symmetry": "A2", "allowed_in": "Raman", "gruneisen_parameter": 0.49, "slope_cm-1_per_GPa": 5.8, "kinetic_energy_and_motion": "C 45%, O 29%, H 27%; bends C₄H₄N₂ groups"}, {"frequency_cm-1": 384, "symmetry": "A1", "allowed_in": "Raman and infrared", "gruneisen_parameter": null, "slope_cm-1_per_GPa": null, "kinetic_energy_and_motion": "O 89%; shifts H₂O groups"}, {"frequency_cm-1": 415, "symmetry": "B2", "allowed_in": "Raman and infrared", "gruneisen_parameter": null, "slope_cm-1_per_GPa": null, "kinetic_energy_and_motion": "O 65%, C 22%; stretches Co–O"}, {"frequency_cm-1": 427, "symmetry": "B1", "allowed_in": "Raman and infrared", "gruneisen_parameter": null, "slope_cm-1_per_GPa": null, "kinetic_energy_and_motion": "O 68%; shifts H₂O groups"}, {"frequency_cm-1": 444, "symmetry": "A1", "allowed_in": "Raman and infrared", "gruneisen_parameter": 0.67, "slope_cm-1_per_GPa": 9.3, "kinetic_energy_and_motion": "O 49%, C 44%; bends C₈H₄O₄ groups"}, {"frequency_cm-1": 482, "symmetry": "B2", "allowed_in": "Raman and infrared", "gruneisen_parameter": -0.04, "slope_cm-1_per_GPa": -0.6, "kinetic_energy_and_motion": "N 70%, C 18%; bends C₄H₄N₂ groups"}, {"frequency_cm-1": 584, "symmetry": "B1", "allowed_in": "Raman and infrared", "gruneisen_parameter": 0.07, "slope_cm-1_per_GPa": 1.3, "kinetic_energy_and_motion": "C 45%, H 32%, O 23%; bends C₈H₄O₄ groups"}, {"frequency_cm-1": 598, "symmetry": "A2", "allowed_in": "Raman", "gruneisen_parameter": 0.1, "slope_cm-1_per_GPa": 1.8, "kinetic_energy_and_motion": "C 66%, H 21%; bends C₈H₄O₄ groups"}, {"frequency_cm-1": 641, "symmetry": "A1", "allowed_in": "Raman and infrared", "gruneisen_parameter": null, "slope_cm-1_per_GPa": null, "kinetic_energy_and_motion": "C 43%, N 27%, H 25%"}, {"frequency_cm-1": 649, "symmetry": "A1", "allowed_in": "Raman and infrared", "gruneisen_parameter": 0.05, "slope_cm-1_per_GPa": 1.1, "kinetic_energy_and_motion": "C 45%, N 34%, H 17%"}, {"frequency_cm-1": 662, "symmetry": "A2", "allowed_in": "Raman", "gruneisen_parameter": null, "slope_cm-1_per_GPa": null, "kinetic_energy_and_motion": "H 92%; turns H₂O groups"}, {"frequency_cm-1": 682, "symmetry": "B1", "allowed_in": "Raman and infrared", "gruneisen_parameter": null, "slope_cm-1_per_GPa": null, "kinetic_energy_and_motion": "H 78%, C 17%; turns H₂O groups"}, {"frequency_cm-1": 696, "symmetry": "A1", "allowed_in": "Raman and infrared", "gruneisen_parameter": 0.31, "slope_cm-1_per_GPa": 6.8, "kinetic_energy_and_motion": "H 61%, C 33%; turns H₂O groups"}, {"frequency_cm-1": 697, "symmetry": "B2", "allowed_in": "Raman and infrared", "gruneisen_parameter": 0.16, "slope_cm-1_per_GPa": 3.6, "kinetic_energy_and_motion": "C 54%, O 31%, H 15%; bends C₈H₄O₄ groups"}, {"frequency_cm-1": 711, "symmetry": "B1", "allowed_in": "Raman and infrared", "gruneisen_parameter": 0.03, "slope_cm-1_per_GPa": 0.6, "kinetic_energy_and_motion": "C 79%; bends C₄H₄N₂ groups"}, {"frequency_cm-1": 713, "symmetry": "B2", "allowed_in": "Raman and infrared", "gruneisen_parameter": null, "slope_cm-1_per_GPa": null, "kinetic_energy_and_motion": "H 93%; turns H₂O groups"}, {"frequency_cm-1": 757, "symmetry": "B2", "allowed_in": "Raman and infrared", "gruneisen_parameter": null, "slope_cm-1_per_GPa": null, "kinetic_energy_and_motion": "H 81%; turns H₂O groups"}, {"frequency_cm-1": 770, "symmetry": "B2", "allowed_in": "Raman and infrared", "gruneisen_parameter": 0.06, "slope_cm-1_per_GPa": 1.3, "kinetic_energy_and_motion": "C 40%, N 32%, H 28%; bends C₄H₄N₂ groups"}, {"frequency_cm-1": 777, "symmetry": "A1", "allowed_in": "Raman and infrared", "gruneisen_parameter": null, "slope_cm-1_per_GPa": null, "kinetic_energy_and_motion": "C 61%, H 26%; bends C₈H₄O₄ groups"}, {"frequency_cm-1": 783, "symmetry": "A2", "allowed_in": "Raman", "gruneisen_parameter": 0.74, "slope_cm-1_per_GPa": 18.3, "kinetic_energy_and_motion": "H 90%; turns H₂O groups"}, {"frequency_cm-1": 785, "symmetry": "B1", "allowed_in": "Raman and infrared", "gruneisen_parameter": 0.4, "slope_cm-1_per_GPa": 9.9, "kinetic_energy_and_motion": "H 90%"}, {"frequency_cm-1": 792, "symmetry": "B1", "allowed_in": "Raman and infrared", "gruneisen_parameter": 0.45, "slope_cm-1_per_GPa": 11.2, "kinetic_energy_and_motion": "H 80%; turns H₂O groups"}, {"frequency_cm-1": 796, "symmetry": "A2", "allowed_in": "Raman", "gruneisen_parameter": 0.05, "slope_cm-1_per_GPa": 1.3, "kinetic_energy_and_motion": "C 70%, H 22%; bends C₈H₄O₄ groups"}, {"frequency_cm-1": 796, "symmetry": "A1", "allowed_in": "Raman and infrared", "gruneisen_parameter": null, "slope_cm-1_per_GPa": null, "kinetic_energy_and_motion": "H 73%, C 20%; turns H₂O groups"}, {"frequency_cm-1": 812, "symmetry": "B2", "allowed_in": "Raman and infrared", "gruneisen_parameter": 0.06, "slope_cm-1_per_GPa": 1.5, "kinetic_energy_and_motion": "H 77%, C 18%; bends C₄H₄N₂ groups"}, {"frequency_cm-1": 819, "symmetry": "B2", "allowed_in": "Raman and infrared", "gruneisen_parameter": 0.04, "slope_cm-1_per_GPa": 1.1, "kinetic_energy_and_motion": "C 78%; bends C₈H₄O₄ groups"}, {"frequency_cm-1": 821, "symmetry": "A2", "allowed_in": "Raman", "gruneisen_parameter": 0.4, "slope_cm-1_per_GPa": 10.3, "kinetic_energy_and_motion": "H 93%; turns H₂O groups"}, {"frequency_cm-1": 832, "symmetry": "B1", "allowed_in": "Raman and infrared", "gruneisen_parameter": 0.3, "slope_cm-1_per_GPa": 7.7, "kinetic_energy_and_motion": "H 94%; turns H₂O groups"}, {"frequency_cm-1": 835, "symmetry": "B2", "allowed_in": "Raman and infrared", "gruneisen_parameter": 0.12, "slope_cm-1_per_GPa": 3.1, "kinetic_energy_and_motion": "H 62%, C 27%"}, {"frequency_cm-1": 842, "symmetry": "A1", "allowed_in": "Raman and infrared", "gruneisen_parameter": 0.26, "slope_cm-1_per_GPa": 6.9, "kinetic_energy_and_motion": "O 37%, H 33%, C 30%"}, {"frequency_cm-1": 882, "symmetry": "A1", "allowed_in": "Raman and infrared", "gruneisen_parameter": 0.28, "slope_cm-1_per_GPa": 7.9, "kinetic_energy_and_motion": "H 66%, O 24%; turns H₂O groups"}, {"frequency_cm-1": 894, "symmetry": "A2", "allowed_in": "Raman", "gruneisen_parameter": 0.05, "slope_cm-1_per_GPa": 1.3, "kinetic_energy_and_motion": "H 66%, C 32%; bends C₈H₄O₄ groups"}, {"frequency_cm-1": 899, "symmetry": "B2", "allowed_in": "Raman and infrared", "gruneisen_parameter": 0.26, "slope_cm-1_per_GPa": 7.4, "kinetic_energy_and_motion": "O 37%, H 36%, C 27%"}, {"frequency_cm-1": 927, "symmetry": "A2", "allowed_in": "Raman", "gruneisen_parameter": 0.05, "slope_cm-1_per_GPa": 1.5, "kinetic_energy_and_motion": "H 79%, C 21%; bends C₄H₄N₂ groups"}, {"frequency_cm-1": 968, "symmetry": "B1", "allowed_in": "Raman and infrared", "gruneisen_parameter": 0.03, "slope_cm-1_per_GPa": 0.8, "kinetic_energy_and_motion": "H 71%, C 29%; bends C₈H₄O₄ groups"}, {"frequency_cm-1": 994, "symmetry": "B2", "allowed_in": "Raman and infrared", "gruneisen_parameter": 0.01, "slope_cm-1_per_GPa": 0.2, "kinetic_energy_and_motion": "H 75%, C 25%; bends C₄H₄N₂ groups"}, {"frequency_cm-1": 1004, "symmetry": "A2", "allowed_in": "Raman", "gruneisen_parameter": 0.0, "slope_cm-1_per_GPa": 0.1, "kinetic_energy_and_motion": "H 66%, C 34%; bends C₄H₄N₂ groups"}, {"frequency_cm-1": 1008, "symmetry": "A2", "allowed_in": "Raman", "gruneisen_parameter": 0.06, "slope_cm-1_per_GPa": 1.9, "kinetic_energy_and_motion": "H 74%, C 26%; bends C₈H₄O₄ groups"}, {"frequency_cm-1": 1038, "symmetry": "A1", "allowed_in": "Raman and infrared", "gruneisen_parameter": 0.04, "slope_cm-1_per_GPa": 1.4, "kinetic_energy_and_motion": "C 62%, N 29%; stretches C–C"}, {"frequency_cm-1": 1064, "symmetry": "A1", "allowed_in": "Raman and infrared", "gruneisen_parameter": 0.01, "slope_cm-1_per_GPa": 0.3, "kinetic_energy_and_motion": "N 48%, C 37%; bends C₄H₄N₂ groups"}, {"frequency_cm-1": 1065, "symmetry": "A1", "allowed_in": "Raman and infrared", "gruneisen_parameter": 0.06, "slope_cm-1_per_GPa": 1.9, "kinetic_energy_and_motion": "C 60%, H 33%; stretches C–C symmetrically"}, {"frequency_cm-1": 1108, "symmetry": "B2", "allowed_in": "Raman and infrared", "gruneisen_parameter": 0.06, "slope_cm-1_per_GPa": 2.2, "kinetic_energy_and_motion": "C 72%, H 17%"}, {"frequency_cm-1": 1110, "symmetry": "B1", "allowed_in": "Raman and infrared", "gruneisen_parameter": 0.02, "slope_cm-1_per_GPa": 0.8, "kinetic_energy_and_motion": "H 52%, C 35%"}, {"frequency_cm-1": 1146, "symmetry": "A1", "allowed_in": "Raman and infrared", "gruneisen_parameter": 0.02, "slope_cm-1_per_GPa": 0.6, "kinetic_energy_and_motion": "C 56%, H 42%; bends C₄H₄N₂ groups"}, {"frequency_cm-1": 1173, "symmetry": "B2", "allowed_in": "Raman and infrared", "gruneisen_parameter": 0.04, "slope_cm-1_per_GPa": 1.4, "kinetic_energy_and_motion": "H 49%, C 42%"}, {"frequency_cm-1": 1181, "symmetry": "A1", "allowed_in": "Raman and infrared", "gruneisen_parameter": 0.09, "slope_cm-1_per_GPa": 3.2, "kinetic_energy_and_motion": "H 46%, C 42%"}, {"frequency_cm-1": 1192, "symmetry": "A1", "allowed_in": "Raman and infrared", "gruneisen_parameter": 0.05, "slope_cm-1_per_GPa": 1.8, "kinetic_energy_and_motion": "H 74%, C 22%; bends C₈H₄O₄ groups"}, {"frequency_cm-1": 1247, "symmetry": "B1", "allowed_in": "Raman and infrared", "gruneisen_parameter": 0.11, "slope_cm-1_per_GPa": 4.3, "kinetic_energy_and_motion": "C 57%, N 41%; stretches C–N antisymmetrically"}, {"frequency_cm-1": 1247, "symmetry": "A1", "allowed_in": "Raman and infrared", "gruneisen_parameter": -0.02, "slope_cm-1_per_GPa": -0.6, "kinetic_energy_and_motion": "H 79%, C 20%; bends C₄H₄N₂ groups"}, {"frequency_cm-1": 1280, "symmetry": "B2", "allowed_in": "Raman and infrared", "gruneisen_parameter": 0.03, "slope_cm-1_per_GPa": 1.0, "kinetic_energy_and_motion": "H 62%, C 36%; bends C₈H₄O₄ groups"}, {"frequency_cm-1": 1352, "symmetry": "A1", "allowed_in": "Raman and infrared", "gruneisen_parameter": 0.15, "slope_cm-1_per_GPa": 6.2, "kinetic_energy_and_motion": "C 97%; stretches C–C antisymmetrically"}, {"frequency_cm-1": 1370, "symmetry": "B1", "allowed_in": "Raman and infrared", "gruneisen_parameter": -0.01, "slope_cm-1_per_GPa": -0.4, "kinetic_energy_and_motion": "H 79%, N 18%; bends C₄H₄N₂ groups"}, {"frequency_cm-1": 1421, "symmetry": "B2", "allowed_in": "Raman and infrared", "gruneisen_parameter": 0.16, "slope_cm-1_per_GPa": 7.1, "kinetic_energy_and_motion": "C 62%, O 28%; stretches C–O symmetrically"}, {"frequency_cm-1": 1432, "symmetry": "A1", "allowed_in": "Raman and infrared", "gruneisen_parameter": 0.14, "slope_cm-1_per_GPa": 6.2, "kinetic_energy_and_motion": "C 60%, O 29%; stretches C–O symmetrically"}, {"frequency_cm-1": 1443, "symmetry": "B1", "allowed_in": "Raman and infrared", "gruneisen_parameter": 0.03, "slope_cm-1_per_GPa": 1.5, "kinetic_energy_and_motion": "H 50%, C 38%"}, {"frequency_cm-1": 1472, "symmetry": "B2", "allowed_in": "Raman and infrared", "gruneisen_parameter": 0.08, "slope_cm-1_per_GPa": 3.9, "kinetic_energy_and_motion": "C 62%, H 36%"}, {"frequency_cm-1": 1510, "symmetry": "A1", "allowed_in": "Raman and infrared", "gruneisen_parameter": 0.06, "slope_cm-1_per_GPa": 2.8, "kinetic_energy_and_motion": "C 68%, H 29%"}, {"frequency_cm-1": 1513, "symmetry": "A1", "allowed_in": "Raman and infrared", "gruneisen_parameter": 0.0, "slope_cm-1_per_GPa": 0.0, "kinetic_energy_and_motion": "H 47%, C 45%"}, {"frequency_cm-1": 1542, "symmetry": "B1", "allowed_in": "Raman and infrared", "gruneisen_parameter": 0.01, "slope_cm-1_per_GPa": 0.7, "kinetic_energy_and_motion": "C 54%, N 36%; stretches C–N antisymmetrically"}, {"frequency_cm-1": 1551, "symmetry": "B1", "allowed_in": "Raman and infrared", "gruneisen_parameter": 0.07, "slope_cm-1_per_GPa": 3.4, "kinetic_energy_and_motion": "C 69%, O 26%; stretches C–O antisymmetrically"}, {"frequency_cm-1": 1567, "symmetry": "A2", "allowed_in": "Raman", "gruneisen_parameter": 0.09, "slope_cm-1_per_GPa": 4.2, "kinetic_energy_and_motion": "C 70%, O 29%; stretches C–O antisymmetrically"}, {"frequency_cm-1": 1606, "symmetry": "A1", "allowed_in": "Raman and infrared", "gruneisen_parameter": 0.09, "slope_cm-1_per_GPa": 4.4, "kinetic_energy_and_motion": "C 92%; stretches C–C"}, {"frequency_cm-1": 1620, "symmetry": "A1", "allowed_in": "Raman and infrared", "gruneisen_parameter": 0.01, "slope_cm-1_per_GPa": 0.6, "kinetic_energy_and_motion": "C 74%, H 17%"}, {"frequency_cm-1": 1631, "symmetry": "B2", "allowed_in": "Raman and infrared", "gruneisen_parameter": 0.07, "slope_cm-1_per_GPa": 3.5, "kinetic_energy_and_motion": "C 90%; stretches C–C antisymmetrically"}, {"frequency_cm-1": 1641, "symmetry": "A2", "allowed_in": "Raman", "gruneisen_parameter": -0.09, "slope_cm-1_per_GPa": -4.8, "kinetic_energy_and_motion": "H 93%; bends H₂O groups"}, {"frequency_cm-1": 1647, "symmetry": "B1", "allowed_in": "Raman and infrared", "gruneisen_parameter": -0.08, "slope_cm-1_per_GPa": -4.3, "kinetic_energy_and_motion": "H 93%; bends H₂O groups"}, {"frequency_cm-1": 1654, "symmetry": "B2", "allowed_in": "Raman and infrared", "gruneisen_parameter": -0.1, "slope_cm-1_per_GPa": -5.1, "kinetic_energy_and_motion": "H 94%; bends H₂O groups"}, {"frequency_cm-1": 1661, "symmetry": "A1", "allowed_in": "Raman and infrared", "gruneisen_parameter": -0.1, "slope_cm-1_per_GPa": -5.2, "kinetic_energy_and_motion": "H 93%; bends H₂O groups"}, {"frequency_cm-1": 3182, "symmetry": "B1", "allowed_in": "Raman and infrared", "gruneisen_parameter": 0.04, "slope_cm-1_per_GPa": 4.3, "kinetic_energy_and_motion": "H 92%; stretches C–H"}, {"frequency_cm-1": 3183, "symmetry": "B2", "allowed_in": "Raman and infrared", "gruneisen_parameter": 0.14, "slope_cm-1_per_GPa": 14.4, "kinetic_energy_and_motion": "H 92%; stretches C–H"}, {"frequency_cm-1": 3184, "symmetry": "A1", "allowed_in": "Raman and infrared", "gruneisen_parameter": 0.04, "slope_cm-1_per_GPa": 4.4, "kinetic_energy_and_motion": "H 92%; stretches C–H"}, {"frequency_cm-1": 3184, "symmetry": "A1", "allowed_in": "Raman and infrared", "gruneisen_parameter": 0.14, "slope_cm-1_per_GPa": 14.4, "kinetic_energy_and_motion": "H 92%; stretches C–H"}, {"frequency_cm-1": 3194, "symmetry": "B1", "allowed_in": "Raman and infrared", "gruneisen_parameter": 0.02, "slope_cm-1_per_GPa": 2.2, "kinetic_energy_and_motion": "H 92%; stretches C–H"}, {"frequency_cm-1": 3197, "symmetry": "A1", "allowed_in": "Raman and infrared", "gruneisen_parameter": 0.04, "slope_cm-1_per_GPa": 3.6, "kinetic_energy_and_motion": "H 91%; stretches C–H"}, {"frequency_cm-1": 3197, "symmetry": "A2", "allowed_in": "Raman", "gruneisen_parameter": -0.35, "slope_cm-1_per_GPa": -35.6, "kinetic_energy_and_motion": "H 93%; stretches O–H"}, {"frequency_cm-1": 3207, "symmetry": "B1", "allowed_in": "Raman and infrared", "gruneisen_parameter": -0.29, "slope_cm-1_per_GPa": -29.6, "kinetic_energy_and_motion": "H 95%; stretches O–H"}, {"frequency_cm-1": 3226, "symmetry": "B2", "allowed_in": "Raman and infrared", "gruneisen_parameter": -0.25, "slope_cm-1_per_GPa": -25.2, "kinetic_energy_and_motion": "H 95%; stretches O–H symmetrically"}, {"frequency_cm-1": 3229, "symmetry": "A1", "allowed_in": "Raman and infrared", "gruneisen_parameter": -0.32, "slope_cm-1_per_GPa": -32.3, "kinetic_energy_and_motion": "H 92%; stretches O–H antisymmetrically"}, {"frequency_cm-1": 3235, "symmetry": "B2", "allowed_in": "Raman and infrared", "gruneisen_parameter": 0.14, "slope_cm-1_per_GPa": 13.8, "kinetic_energy_and_motion": "H 92%; stretches C–H"}, {"frequency_cm-1": 3245, "symmetry": "A1", "allowed_in": "Raman and infrared", "gruneisen_parameter": 0.14, "slope_cm-1_per_GPa": 13.8, "kinetic_energy_and_motion": "H 92%; stretches C–H"}, {"frequency_cm-1": 3313, "symmetry": "A2", "allowed_in": "Raman", "gruneisen_parameter": -0.08, "slope_cm-1_per_GPa": -8.5, "kinetic_energy_and_motion": "H 94%; stretches O–H"}, {"frequency_cm-1": 3338, "symmetry": "B1", "allowed_in": "Raman and infrared", "gruneisen_parameter": -0.09, "slope_cm-1_per_GPa": -9.9, "kinetic_energy_and_motion": "H 92%; stretches O–H"}, {"frequency_cm-1": 3355, "symmetry": "A1", "allowed_in": "Raman and infrared", "gruneisen_parameter": -0.06, "slope_cm-1_per_GPa": -5.9, "kinetic_energy_and_motion": "H 95%; stretches O–H"}, {"frequency_cm-1": 3378, "symmetry": "B2", "allowed_in": "Raman and infrared", "gruneisen_parameter": -0.09, "slope_cm-1_per_GPa": -9.7, "kinetic_energy_and_motion": "H 92%; stretches O–H antisymmetrically"}], "bulk_modulus_GPa": 32, "percent_change_of_axes_for_1_percent_of_volume": {"a": 0.31, "b": 0.61, "c": 0.08}}, "ground_state": {"method": "r²SCAN+rVV10", "program": "dft", "energy_above_hull_meV_per_atom": 151, "magnetic_order": "antiferromagnetic"}, "notes_on_the_results": {"notes": ["The lines at 82, 106, 129, 140, 158, 167, 213, 230, 244, 253, 259, 328, 367, 384, 415, 427, 641, 662, 682, 713, 757, 777 and 796 cm⁻¹ move too unevenly on the two sides to have a single slope. Squeezing and stretching give Grüneisen parameters of 5.97 and −6.14 at 82 cm⁻¹; 12.35 and −9.54 at 106 cm⁻¹; 3.17 and −0.73 at 129 cm⁻¹; 9.99 and −7.14 at 140 cm⁻¹; 1.32 and −0.07 at 158 cm⁻¹; 3.84 and −2.17 at 167 cm⁻¹; 1.08 and 0.11 at 213 cm⁻¹; 1.77 and 0.97 at 230 cm⁻¹; 2.90 and 0.99 at 244 cm⁻¹; 2.56 and −0.65 at 253 cm⁻¹; 1.23 and 0.54 at 259 cm⁻¹; 2.91 and −2.04 at 328 cm⁻¹; 0.49 and 0.07 at 367 cm⁻¹; 3.31 and −1.08 at 384 cm⁻¹; 2.37 and −0.28 at 415 cm⁻¹; 2.22 and 0.10 at 427 cm⁻¹; 0.15 and −0.13 at 641 cm⁻¹; 0.49 and 0.21 at 662 cm⁻¹; 0.31 and −0.15 at 682 cm⁻¹; 0.60 and 0.10 at 713 cm⁻¹; 0.95 and −0.30 at 757 cm⁻¹; 0.36 and 0.00 at 777 cm⁻¹; 1.19 and −0.06 at 796 cm⁻¹. Any other figure for such a line is the mean of the two sides', and counts as no value.", "Its harmonic spectrum, by frozen waves, leaves it unsettled whether any mode is imaginary. The lowest came out at 21i cm⁻¹ at the zone-boundary point q = (0, 0, 1) ≡ (0, 1, 0).", "The remaining notes are on the crystal's structure and ground state.", "In its magnetic order, a distortion strains the crystal by up to 0.4% and shifts atoms by up to 0.01 Å, which is averaged out in the structure that is given."]}, "run_times": {"this_property": ["r²SCAN+rVV10 relaxation in a fixed cell, 7 runs (78 atoms, 64 k-points, spin-polarised): from 2.3 min (2 steps) to 4.8 min (7 steps) on 16 vCPUs (AMD EPYC), summing to 25 min.", "r²SCAN+rVV10 finite-difference Γ-point phonons with their ground state, 3 runs (78 atoms, 30 k-points, spin-polarised): 4.9 to 7.4 h each on 16 vCPUs (Intel Xeon), summing to 20 h.", "Together these used 320 vCPU-hours."]}}